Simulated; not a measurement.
{"formula": "YH3", "space_group": "Fm-3m", "property": "Bader charges", "method": {"name": "r²SCAN, with Bader's analysis of the density", "program": "our DFT code", "known_error": "In our tests on over 100 crystals, our DFT code's and VASP's mean charges of an element differed by 0.01 e in the median, and by about 0.3 e at most, in perchlorates, where our DFT code's match a calculation with all the electrons."}, "notes": ["Sites are numbered by element in the order of the structure's list, and are given only where an element's atoms differ by 0.05 e or more.", "A Bader charge is not an oxidation state: in a salt it's usually smaller, and in an alloy it also counts how the atoms share the space.", "Our own script averages the atoms' charges, and gives any maximum of the density on a bond between two like atoms of a non-metal or metalloid to those atoms.", "Electrons between the atoms, as in an electride, count as an atom's unless the density has a maximum there."], "caution": "The crystal's structure or ground state is in some doubt; see the notes after the results.", "structure": {"cell": {"a": 5.157}, "sites": [["Y", "4a", 0, 0, 0], ["H", "4b", 0.5, 0.5, 0.5], ["H", "8c", 0.25, 0.25, 0.25]], "relaxed_in": "r²SCAN", "starting_structure": "a calculated one from the Materials Cloud three-dimensional crystals database, as copied in the data set Massive Atomic Diversity"}, "values": {"mean_charges_e": {"Y": 1.94, "H": -0.65}, "charges_of_unlike_sites_e": {"H1": -0.59, "H2": -0.68}, "mean_basin_volumes_Å3": {"Y": 13.3, "H": 7.0}}, "ground_state": {"method": "r²SCAN", "program": "our DFT code", "energy_above_hull_meV_per_atom": 85, "magnetic_order": "none"}, "notes_on_the_results": {"notes": ["The remaining notes are on the crystal's structure and ground state.", "The crystal lies 85 meV per atom above another structure of this formula, a measured one (COD 1527835) in space group P-3c1."]}, "run_times": {"this_property": ["Our DFT code, r²SCAN single point with Bader charges (4 atoms, 18×18×18 k-mesh): 2 s on 4 vCPUs (AMD EPYC)."]}}